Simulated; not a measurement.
{"step": "TaI5* + H* → TaI4* + HI*", "covered_by": "H*, 24 in the cell, or 17.2 a nm²", "face": "Al₃Ta(110)", "about": "Part of a network of reactions for the thermal atomic layer deposition of Al3Ta on itself. The slab was cut from the crystal at rev-vdW-DF2's lattice (a = 3.846, c = 8.550 Å), and is 8.1 Å thick, with its lowest 57% of atoms held and Al outermost. In rev-vdW-DF2 it had the lowest surface energy of 23 endings of 9 low-index faces that aren't polar, each in its smallest cell, at chemical potentials midway between those of the film's equilibria with its two neighbouring solids. In rev-vdW-DF2's tests of this slab with Cl, CO and an adatom, a finer k-mesh than the energies' moved an energy of adsorption by up to 0.01 eV (0.7%), a wider cell (where the site was the same) by 0.01 eV (0.6%), and more held layers by 0.04 eV (2.3%), where the percentages are of those energies' mean size.", "method": "Plane-wave PAW DFT in our DFT code. rev-vdW-DF2 made the structures and vibrations, from starts that learned potentials proposed, and r²SCAN+rVV10, optB88-vdW and RPBE are single points on those structures. optB88-vdW is close kin to rev-vdW-DF2, so their agreement shows little. RPBE has no dispersion, so it binds large fragments too weakly, to the slab and to each other. A star marks what is adsorbed. Energies are electronic, with no zero-point energy unless they say so. PET-MAD ran with D3 dispersion. The slab is Al66Ta18, with its lowest 48 atoms held, in a cell of 1.40 nm² by 27.5 Å, with a dipole correction. Its k-mesh is 2×2 shifted for structures and 3×3 for energies, which are extrapolated from a Gaussian smearing of 0.2 eV. Each energy had a search for lower electronic states. rev-vdW-DF2's also tested for a magnet, and the other methods have spin only where it found one. In a bond or a structure the slab's atoms are marked (s) and the layer's (l), and z is from the slab's highest atom under the layer alone. Atoms count as bonded within 1.22 times the sum of their covalent radii plus 0.1 Å, and hollows of different stacking aren't told apart. Wavenumbers are with the slab held still, so by the reduced mass the stretch of a bond to one of its atoms is too low, by up to about half where that atom is much the lighter. The layer is held still too, so the stretch of a heavy atom's bond to one of its light atoms can be several times too low. The layer's copies are spectators, and whatever the equation names is added to them. Every structure has that same count, which stay whole on the slab but are arranged anew, and its energy is taken against the layer alone, as its own search arranged it, which needn't be the lowest way. What is added can squeeze the spectators into the rest of a small cell, which can cost more than on a wide face at this coverage. Only a metal atom that is added, bare or in a complex, may bond to spectators, and not if one of its ligands is their like. Any other bond to one counts as another species, and so as another step. Whether such a layer would form, or last at a process's temperature, isn't tested here. Each reactant and product is at its lowest found, in a cell of its own with the whole layer. But TaI5* was sought by landing the free molecule, so a lower form may lie behind a barrier. A path may pass through such a form, and the values still count from the given one.", "the_layer_alone_in_rev-vdW-DF2": {"copies_by_their_bonds": {"H to 2 Al": 11, "H to 1 Al and 1 Ta": 6, "H to 1 Al": 3, "H to 2 Al and 1 Ta": 2, "H to 1 Ta": 2}, "copies_under_a_slab_atom": 1, "it_rebuilds_the_face": "It moves atoms of the slab by up to about 1.6 Å."}, "search": "The learned potential PET-MAD began 18 scans and 40 guesses with the bonds half made, tried tops in 64 further arrangements of the spectators, and refined the lowest. DFT tried 1 of its lowest paths, and a lower one may exist. Moves between sites, of the spectators too, are taken to be faster than the step.", "known_errors": ["Against 15 barriers of small molecules on Ru, Rh, Ir and NiAl, derived from measurements (three are those of functionals that match molecular beams, one of them RPBE), the mean absolute error was 0.41 eV (46% of the mean size) in rev-vdW-DF2, 0.50 (55%) in r²SCAN+rVV10, 0.35 (39%) in optB88-vdW and 0.16 (18%) in RPBE. On average rev-vdW-DF2 put the 7 from the gas 0.56 eV (77%) too low, the 5 splittings on the surface 0.29 eV (31%) too low and the 3 recombinations 0.28 eV (22%) too high. In rev-vdW-DF2, 29 differences between them of over 0.2 eV (0.87 on average) were 58% off, and 86% had the right sign. So rev-vdW-DF2 missed our pass mark (0.2 eV and 25%, with differences under 50% off and 85% right in sign). RPBE met it. Trends between faces are barely tested. No measured case had a halogen, a precursor or a large ligand, or was on Mo or a silicide.", "In all 26 whole reactions that were checked against tabulated enthalpies (of metal halides, carbonyls and RuO₄), all four methods put the way from the gaseous precursor to the film too far uphill, by a mean 1.6 to 1.9 eV a molecule (47% to 57% of the mean size). Their spread doesn't show this error, and how it's shared among the steps is unknown.", "That check is of clean faces. Among spectators only two values were checked, water's binding among O on Ru and CO's barrier to burning among O on Rh (with 0.44 of a layer, against the measured 0.5), and the mean absolute error was 0.18 eV (20% of the mean size) in rev-vdW-DF2, 0.33 (37%) in r²SCAN+rVV10, 0.18 (21%) in optB88-vdW and 0.27 (30%) in RPBE. These are too few for a pass.", "A lower arrangement may exist. A fragment that is no step's reactant has seldom had such a start.", "Of 161 random states and tops on covered faces, a search twice as long from another seed found one lower by over 0.1 eV for 29 (18%), by 1.12 eV at most, and only a higher one for 25. It found one for 1 of the 2 that had none.", "In 14 random cases with no spin in the narrower cells, VASP's r²SCAN+rVV10 gave the saddles' heights over their two ends within 0.008 eV of this program's on average (1.0% of their mean size), and 0.04 eV at worst."], "outcome": "On the lowest proposed path DFT couldn't converge this step's saddle, so the barrier is only an estimate, which may be too high or too low. The top is no stationary point: DFT relaxed it with its reacting coordinates held where PET-MAD's path was highest, and with springs on any other bond within the adsorbate that was about to part. Its distances from the slab were held too, as a first relaxation slid away from that point or was otherwise unsound. ", "in_rev-vdW-DF2": {"apart": {"TaI5*": "I to 1 Al; Ta to a spectator's H", "H*": "H to 1 Al"}, "at_the_top": {"bonds_to_the_slab_Å": {"Ta1–Al(s)": [2.73, 2.99], "I2–Al(s)": [3.25], "I5–Al(s)": [2.93, 3.05]}, "own_bonds_Å": {"Ta1–I3": 2.7, "Ta1–I4": 2.69, "Ta1–I5": 2.87, "Ta1–I6": 2.73, "I2–H7": 1.69}, "bader_charge_e": -0.81, "bader_charges_e": {"Ta1": 1.01, "I2": -0.03, "I3": -0.38, "I4": -0.43, "I5": -0.51, "I6": -0.41, "H7": -0.06}, "work_function_eV": {"the_layer_alone": 4.42, "with_it": 4.78}, "moment_of_the_cell_μB": 0.51, "wavenumbers_cm-1": "41i 21 24 26 29 36 43 46 51 57 64 71 83 95 118 159 170 177 259 367 1575", "to_the_nearest_spectators_Å": ["I3–H(l) 2.99", "I2–H(l) 3.06", "I5–H(l) 3.06"], "structure_Å": "Ta1 0.00 0.00 2.07; I2 -3.92 2.55 2.60; I3 0.93 -2.52 2.34; I4 1.95 1.85 2.10; I5 -2.59 -1.12 1.51; I6 -0.50 0.37 4.72; H7 -2.39 1.95 2.22; Al(s) -1.22 1.06 -0.14; Al(s) 1.34 -0.30 -0.59; Al(s) -3.71 3.56 -0.48; Al(s) -3.80 0.03 -0.90; H(l) 0.48 -2.51 -0.62; H(l) -5.31 3.83 0.20; H(l) -2.12 -3.80 0.12"}}, "notes": ["TaI5* is bound differently on the clean face (Ta to 3 Al and 1 Ta; I to 2 Al (×2); I to 1 Al (×2)), so the two faces' values are of unlike states."], "doubts": ["Some of these results are doubtful; see the notes after them."], "notes_on_the_results": {"doubts": ["TaI5*, with the layer, moves an atom of the slab by about 1.58 Å, so it doesn't simply lie on the face as that was cut.", "On PET-MAD 21 of 112 starts of TaI5* broke up, so it may split where it reaches the slab, as most of those starts put it in a ready hole in the layer. Its state is only the lowest that stayed whole.", "In rev-vdW-DF2 1 of 5 starts of TaI5* on the clean face didn't stay as they were. The lowest of those became TaI4* + I*, 1.18 eV below the given state, which may be short-lived.", "H*, with the layer, moves an atom of the slab by about 1.66 Å, so it doesn't simply lie on the face as that was cut.", "The top, with the layer, moves an atom of the slab by about 1.46 Å, so it doesn't simply lie on the face as that was cut."]}, "run_times": ["a search for a fragment's layers with the learned potential PET-MAD (117 atoms): 1,854 s on 16 vCPUs (AMD EPYC).", "anneals by molecular dynamics, and relaxations with a learned potential, and not DFT (108 atoms): 93 s on one shared H100.", "relaxations with a learned potential, and not DFT (108 atoms): 1 s on one shared H100.", "rev-vdW-DF2 relaxation of a slab in our DFT code, 5 runs (108 atoms): 49 to 197 s each on 16 vCPUs (AMD EPYC, Intel Xeon).", "rev-vdW-DF2 single point on a slab in our DFT code, with a search for lower electronic states, 4 runs (108 to 115 atoms): 101 to 1,083 s each on 16 vCPUs (AMD EPYC, Intel Xeon).", "a search for a fragment's poses with the learned potential PET-MAD (90 atoms): 703 s on 16 vCPUs (Intel Xeon).", "a search for a step's saddles with the learned potential PET-MAD, 2 runs (91 to 115 atoms): 2,493 to 3,839 s each on 16 vCPUs (Intel Xeon).", "a search for a fragment's poses among spectators with the learned potential PET-MAD (114 atoms): 1,792 s on 16 vCPUs (Intel Xeon).", "rev-vdW-DF2 search for a saddle and its ends in our DFT code, with the learned potential PET-MAD choosing the steps (115 atoms): 6,365 s on 16 vCPUs (Intel Xeon).", "r²SCAN+rVV10 single point on a slab in our DFT code, with a search for lower electronic states (108 atoms): 330 s on 16 vCPUs (Intel Xeon).", "optB88-vdW single point on a slab in our DFT code, with a search for lower electronic states (108 atoms): 209 s on 16 vCPUs (Intel Xeon).", "RPBE single point on a slab in our DFT code, with a search for lower electronic states (108 atoms): 35 s on 16 vCPUs (AMD EPYC).", "rev-vdW-DF2 relaxation of a held top in our DFT code, with the learned potential PET-MAD choosing the steps (115 atoms): 491 s on 16 vCPUs (Intel Xeon).", "r²SCAN+rVV10 single point on a slab in our DFT code, with a search for lower electronic states (115 atoms): 259 s on 32 vCPUs (Intel Xeon).", "optB88-vdW single point on a slab in our DFT code, with a search for lower electronic states (115 atoms): 688 s on 32 vCPUs (Intel Xeon).", "RPBE single point on a slab in our DFT code, with a search for lower electronic states (115 atoms): 173 s on 32 vCPUs (Intel Xeon).", "rev-vdW-DF2 force constants of an adsorbate by finite differences in our DFT code, 2 runs (115 atoms): 444 to 588 s each on 16 vCPUs (Intel Xeon)."]}